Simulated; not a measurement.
{"formula": "CuCrHfS4", "space_group": "P2", "property": "orbital make-up of the electronic states", "method": {"name": "r²SCAN, with Löwdin's projections of the states", "program": "our DFT code", "known_error": "In our tests on 61 crystals, our DFT code and VASP agreed within 0.05 eV on a centre and 1 point on a share nine times in ten, but another choice of orbitals often changes a share by 10 to 60% of itself, and typically moves a centre by 0.1 eV, or by 0.3 for an early metal's d and 0.7 for a metal's p."}, "notes": ["Our DFT code projects the states on free atoms' orbitals, made orthogonal by Löwdin's method, and our own script averages over energy, so counts and shares are approximate.", "A shell's centre is the mean energy of the middle 80% of its filled states, over all its element's atoms, and its marks are the means around their 10% and 90% points. Its count includes its share of the bonds, so a formally empty shell has one too.", "The shares of the highest filled and the lowest empty state are means over any states that are degenerate with them. Those within 0.3 eV can differ, since a flatter band nearby can outweigh that state.", "The rest of the states lies in shells that aren't named, such as most elements' outer s, or in no orbital, as between the atoms. Most metals' empty p shells aren't projected on, so their neighbours' counts and shares take in part of that weight.", "These states are calculated without spin–orbit coupling, which would split Hf 5d.", "The remaining notes are on the crystal's structure and ground state.", "r²SCAN can choose the wrong magnetic order, or give one to a crystal that really has none."], "caution": "The crystal's structure or ground state is in some doubt; see the notes after the results.", "structure": {"cell": {"a": 5.972, "b": 7.187, "c": 6.088, "beta": 97.27}, "sites": [["Cu", "1a", 0, 0, 0], ["Cu", "1a", 0, 0.4552, 0], ["Cr", "1c", 0.5, 0.0708, 0], ["Cr", "1d", 0.5, 0.3263, 0.5], ["Hf", "1c", 0.5, 0.5593, 0], ["Hf", "1d", 0.5, 0.8334, 0.5], ["S", "2e", 0.2572, 0.5654, 0.311], ["S", "2e", 0.2571, 0.828, 0.8135], ["S", "2e", 0.264, 0.3089, 0.7999], ["S", "2e", 0.2699, 0.0829, 0.2981]], "relaxed_in": "r²SCAN", "starting_structure": "a calculated one from the Alexandria database"}, "values": {"filled_shells": {"Cu 3d": {"electrons_per_atom": 9.7, "centre_eV": -1.84, "lower_mark_eV": -3.7, "upper_mark_eV": -0.8}, "Cr 3d": {"electrons_per_atom": 4.7, "centre_eV": -2.55, "lower_mark_eV": -5.6, "upper_mark_eV": -1.0}, "Hf 5d": {"electrons_per_atom": 2.7, "centre_eV": null, "lower_mark_eV": null, "upper_mark_eV": -1.5}, "S 3p": {"electrons_per_atom": 4.7, "centre_eV": -3.48, "lower_mark_eV": -5.5, "upper_mark_eV": -1.1}}, "shares_within_0.3_eV_of_the_valence_band_top_percent": {"S 3p": 50, "Cu 3d": 37, "Cr 3d": 6, "Hf 5d": 3, "the rest": 4}, "shares_within_0.3_eV_of_the_conduction_band_bottom_percent": {"Cr 3d": 40, "Hf 5d": 28, "S 3p": 18, "Cu 3d": 2, "the rest": 12}, "shares_of_the_highest_filled_state_percent": {"S 3p": 53, "Cu 3d": 38, "Cr 3d": 3, "Hf 5d": 1, "the rest": 4}, "shares_of_the_lowest_empty_state_percent": {"Cr 3d": 41, "Hf 5d": 29, "S 3p": 15, "Cu 3d": 2, "the rest": 13}}, "ground_state": {"method": "r²SCAN", "program": "our DFT code", "energy_above_hull_meV_per_atom": 81, "magnetic_order": "antiferromagnetic"}, "notes_on_the_results": {"notes": ["Part of Hf 5d lies far down, among the s bands, which pull its lower mark down to −12.4 eV, and can pull its centre too, which comes out at −4.60 eV, so neither is given as a value.", "Energies are from the valence-band top, and states are counted down to −12 eV, or −17 for Cr 3d, Hf 5d and S 3p. A shell may have gaps between its marks, so its centre is a mean and needn't be a level. Weight in a distant band can pull a mark far out, and the centre too.", "The remaining notes are on the crystal's structure and ground state.", "The crystal lies 81 meV per atom above another structure of this formula, one from the Materials Project in space group Imma.", "Without a U, the gap in r²SCAN of a compound with moments on an open d shell can be several times too narrow."]}, "run_times": {"this_property": ["Our DFT code, r²SCAN single point with density of states (28 atoms, 75 k-points, 360-point k-mesh for the density of states, spin-polarised): 9.7 min on 16 vCPUs (Intel Xeon)."]}}